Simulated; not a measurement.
{"formula": "SrSb2O6", "space_group": "P-31m", "property": "lattice thermal conductivity", "of": {"temperature_K": 300}, "method": {"name": "the phonons' Boltzmann equation with three-phonon, four-phonon and isotope scattering, and wave-like tunnelling between branches, on forces from r²SCAN", "program": "The DFT code, phono3py 4.13 and FourPhonon 1.3, with our own scripts for the force constants", "known_error": "In our test of r²SCAN near 300 K on 44 crystals that are bonded in three dimensions, it lay typically 13% above single crystals' measured values and 50% above polycrystals', and one in ten was off by a factor of 2."}, "notes": ["The crystal is taken as perfectly ordered, and any mixing of its elements on one kind of site, as in a solid solution, would usually lower the conductivity, and greatly if their masses differ widely.", "The conductivity is a mean over directions, for the perfect lattice as it is at 0 K, whether or not that survives to this temperature.", "The force constants were fitted to the forces in 100 randomly displaced supercells, with Born charges found by perturbation theory with r²SCAN.", "The strongest bonds set the cubic forces' share, which says little of a loosely held atom.", "The carriers' medians are weighted by the heat that each mode carries, and that of the free path needn't be the product of the other two. These medians follow whichever modes still carry the heat, so more scattering can raise them.", "The carriers' speed along a direction is only its part that way, and the figures that name no direction are of the mean.", "Branches are counted from the lowest at each wavevector.", "The phonons' mesh has 1,089 wavevectors, and a listed mode's share of the heat is that of all its equivalent wavevectors together. The modes nearest Γ also stand for the longer waves that the mesh misses, so their shares, and those of the lowest frequencies, depend on the mesh.", "Tunnelling between branches is in the conductivity, and is left out of the shares of the heat and of the medians.", "The grains' walls are taken to scatter every phonon. The values by axis within one grain have the bulk crystal's tunnelling.", "Wavevectors q are in the reciprocal axes of the conventional cell.", "The values leave out spin–orbit coupling.", "The remaining notes are on the crystal's structure and ground state.", "The gap in r²SCAN is typically 20 to 30% too narrow, by our tests."], "structure": {"cell": {"a": 5.291, "c": 5.397}, "sites": [["Sr", "1a", 0, 0, 0], ["Sb", "2d", "1/3", "2/3", 0.5], ["O", "6k", 0.3771, 0, 0.2951]], "relaxed_in": "r²SCAN", "starting_structure": "a measured one from the Crystallography Open Database"}, "values": {"conductivity_W_per_m_K": 10, "conductivity_by_axis_W_per_m_K": {"a": 13, "b": 13, "c": 4.9}, "isotopically_pure_conductivity_W_per_m_K": 10, "conductivity_in_100_nm_grains_W_per_m_K": 6.9, "conductivity_by_axis_within_one_100_nm_grain_W_per_m_K": {"a": 8.7, "b": 8.7, "c": 3.3}, "frequency_below_which_heat_is_carried_in_100_nm_grains_cm-1": {"50%": 88, "90%": 299}, "percent_of_heat_by_the_lowest_three_branches_in_100_nm_grains": 66, "lattice_thermal_diffusivity_mm2_per_s": 4.8, "isochoric_heat_capacity_MJ_per_m3_K": 2.12, "heat_carriers": {"median_free_path_nm": 37, "median_speed_km_per_s": 2.7, "median_lifetime_ps": 14, "percent_of_heat_capacity_that_carries_half_the_heat": 2.7}, "heat_carriers_along_the_best_direction": {"median_speed_km_per_s": 2.3, "median_lifetime_ps": 14, "percent_of_heat_capacity_that_carries_half_the_heat": 1.6}, "heat_carriers_along_the_worst_direction": {"median_speed_km_per_s": 1.7, "median_lifetime_ps": 15, "percent_of_heat_capacity_that_carries_half_the_heat": 0.97}, "frequency_below_which_heat_is_carried_cm-1": {"50%": 77, "90%": 273}, "percent_of_heat_by_frequency_cm-1": {"0 to 50": 24, "50 to 100": 45, "100 to 150": 10, "150 to 200": 7, "200 to 250": 1, "250 to 300": 5, "300 to 350": 4, "over 350": 3}, "percent_of_heat_by_branch": {"1": 21, "2": 24, "3": 31, "4": 2, "5": 1, "6": 1, "7 to 27": 20}, "modes_that_carry_the_most_heat": [{"branch": 3, "at": "q = (1/11, 0, 0)", "equivalent_wavevectors": 6, "frequency_cm-1": 44, "speed_km_per_s": 6.5, "lifetime_ps": 54, "percent_of_heat": 6.8}, {"branch": 1, "at": "q = (1/11, 0, 1/9)", "equivalent_wavevectors": 12, "frequency_cm-1": 28, "speed_km_per_s": 2.9, "lifetime_ps": 71, "percent_of_heat": 3.3}, {"branch": 3, "at": "q = (1/11, 0, 1/9)", "equivalent_wavevectors": 12, "frequency_cm-1": 51, "speed_km_per_s": 5.8, "lifetime_ps": 15, "percent_of_heat": 2.8}, {"branch": 3, "at": "q = (1/11, 1/11, 0)", "equivalent_wavevectors": 6, "frequency_cm-1": 75, "speed_km_per_s": 6.3, "lifetime_ps": 24, "percent_of_heat": 2.1}, {"branch": 3, "at": "q = (2/11, 0, 1/9)", "equivalent_wavevectors": 12, "frequency_cm-1": 88, "speed_km_per_s": 5.7, "lifetime_ps": 15, "percent_of_heat": 2.1}, {"branch": 2, "at": "q = (1/11, 0, 1/9)", "equivalent_wavevectors": 12, "frequency_cm-1": 28, "speed_km_per_s": 3.3, "lifetime_ps": 34, "percent_of_heat": 2.0}, {"branch": 3, "at": "q = (2/11, 0, 0)", "equivalent_wavevectors": 6, "frequency_cm-1": 86, "speed_km_per_s": 6.1, "lifetime_ps": 24, "percent_of_heat": 1.9}, {"branch": 2, "at": "q = (2/11, −1/11, 1/9)", "equivalent_wavevectors": 6, "frequency_cm-1": 38, "speed_km_per_s": 2.9, "lifetime_ps": 73, "percent_of_heat": 1.3}], "heat_capacity_weighted_anharmonic_linewidth_percent_of_frequency": 0.96, "cubic_forces_at_classical_thermal_displacements_percent_of_harmonic": 13, "four_phonon_percent_of_heat_carrying_phonons_scattering": 5, "tunnelling_percent_of_conductivity": 2}, "ground_state": {"method": "r²SCAN", "program": "dft", "energy_above_hull_meV_per_atom": 0, "magnetic_order": "none"}, "notes_on_the_results": {"notes": ["The conductivity would be 6% higher without four-phonon scattering, and 1% higher in the relaxation-time approximation.", "Our own correction for the longest sound waves, which phono3py's mesh samples poorly, gives 8% of the conductivity.", "By the fitted force constants, the lowest optical mode at Γ is 127 cm⁻¹, moving the atoms mostly perpendicular to c, with 79% of its kinetic energy on Sr and 15% on Sb; and the lowest mode of the waves that double the cell, at L, is 55 cm⁻¹, moving the atoms mostly perpendicular to c, with 45% of its kinetic energy on Sr, 40% on Sb and 15% on O.", "A separate calculation of its harmonic spectrum, by frozen waves, found no imaginary mode at its own wavevectors."]}, "run_times": {"this_property": ["Drawing of randomly displaced supercells: 1 s on 4 vCPUs (AMD EPYC).", "r²SCAN single point, 102 runs: from 7 s (27 atoms, 12 k-points) to 28 s (45 atoms, 2×2×2 k-mesh) on 4 vCPUs (AMD EPYC), summing to 29 min.", "r²SCAN single point, 2 runs (45 atoms, 12 k-points): 8 to 11 s each on 16 vCPUs (AMD EPYC).", "r²SCAN DFPT permittivity and Born charges with their ground state (9 atoms, 81 k-points, further k-points of its own for the field's response): 21 s on 4 vCPUs (AMD EPYC).", "phono3py and FourPhonon, phonon Boltzmann transport with three-phonon scattering and randomly sampled four-phonon processes, after a fit of force constants to given forces (9 atoms, 1,089 three-phonon q-points): 3.8 min on 16 vCPUs (Intel Xeon).", "Together these used 3.1 vCPU-hours."]}}